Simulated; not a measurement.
{"formula": "Sr2SnO4", "space_group": "Cmce", "property": "Seebeck coefficient against doping and temperature", "of": {"carriers": "holes"}, "method": {"name": "Boltzmann equation at a constant relaxation time, on r²SCAN's bands with spin–orbit coupling", "program": "The DFT code and BoltzTraP2 26.3.1", "known_error": "In our only tests with gaps over 1 eV in r²SCAN, on three oxides and TiCoSb, whose gaps reach 2.2 eV, it fell short of all 14 measured coefficients, typically by a third."}, "notes": ["BoltzTraP2 interpolated the bands from 128 k-points that symmetry leaves distinct, and misses further points near the edges by about 2 meV.", "Each mass is that of one parabolic band with as many holes and the same conductivity or Seebeck coefficient.", "The values without an axis are for grains of all orientations side by side.", "While one sign of carrier conducts, the coefficient depends on how the relaxation time changes with energy, and not on its length. The second set of values has scattering in proportion to the density of states, which in doped crystals missed measurements by more, nearly always falling short, and sometimes had the wrong sign.", "Doping only moves the Fermi level in the static crystal's bands, which is crude at 10²¹ per cm³. Phonon drag and polarons are left out, and whether the crystal can be so doped or so heated isn't calculated.", "The remaining notes are on the crystal's structure and ground state.", "The gap in r²SCAN is typically 20 to 30% too narrow, by our tests."], "caution": "Some of these results are doubtful; see the notes after them.", "structure": {"cell": {"a": 5.718, "b": 12.535, "c": 5.807}, "sites": [["Sr", "8f", 0, 0.1469, 0.4873], ["Sn", "4a", 0, 0, 0], ["O", "8e", 0.25, 0.4833, 0.25], ["O", "8f", 0, 0.1628, 0.0468]], "relaxed_in": "r²SCAN", "starting_structure": "a calculated one from the Materials Project"}, "values": {"net_doping_per_cm3": [1e+18, 1e+19, 1e+20, 1e+21], "seebeck_coefficient_microvolt_per_K": {"300 K": [763, 564, 369, 190], "600 K": [851, 653, 455, 259], "900 K": [897, 698, 500, 303]}, "seebeck_coefficient_with_scattering_by_density_of_states_microvolt_per_K": {"300 K": [654, 456, 261, 92], "600 K": [787, 589, 392, 205], "900 K": [855, 657, 459, 266]}, "seebeck_coefficient_by_axis_microvolt_per_K": {"a": {"300 K": [750, 553, 359, 191], "600 K": [876, 678, 481, 289], "900 K": [938, 740, 542, 346]}, "b": {"300 K": [744, 545, 349, 163], "600 K": [819, 621, 423, 226], "900 K": [860, 662, 463, 266]}, "c": {"300 K": [813, 615, 419, 236], "600 K": [873, 675, 476, 278], "900 K": [902, 704, 505, 306]}}, "conductivity_over_relaxation_time_1e18_per_ohm_m_s": {"300 K": [0.0048, 0.048, 0.47, 4.0], "600 K": [0.0028, 0.028, 0.28, 2.6], "900 K": [0.0022, 0.022, 0.22, 2.1]}, "conductivity_over_relaxation_time_by_axis_1e18_per_ohm_m_s": {"a": {"300 K": [0.0032, 0.032, 0.31, 2.5], "600 K": [0.002, 0.02, 0.2, 1.9], "900 K": [0.0018, 0.018, 0.18, 1.8]}, "b": {"300 K": [0.0076, 0.076, 0.74, 6.0], "600 K": [0.0036, 0.036, 0.35, 3.2], "900 K": [0.0024, 0.024, 0.24, 2.2]}, "c": {"300 K": [0.0036, 0.036, 0.36, 3.5], "600 K": [0.0029, 0.029, 0.29, 2.8], "900 K": [0.0024, 0.024, 0.24, 2.3]}}, "fermi_level_below_the_valence_band_top_eV": {"300 K": [-0.16, -0.1, -0.04, 0.02], "600 K": [-0.4, -0.28, -0.16, -0.04], "900 K": [-0.65, -0.48, -0.3, -0.11]}, "conductivity_mass_in_electron_masses": {"300 K": [5.9, 5.9, 6.0, 7.1], "600 K": [10, 10, 10, 11], "900 K": [13, 13, 13, 13]}, "seebeck_mass_in_electron_masses": {"300 K": [8.0, 8.1, 8.2, 8.8], "600 K": [8.0, 8.0, 8.0, 7.9], "900 K": [7.6, 7.6, 7.6, 7.5]}, "highest_power_factor_over_relaxation_time_1e10_W_per_m_K2_s": {"300 K": 14, "600 K": 18, "900 K": 19}, "doping_at_that_power_factor_per_cm3": {"300 K": 1e+21, "600 K": 1e+21, "900 K": 1e+21}, "seebeck_coefficient_at_that_power_factor_microvolt_per_K": {"300 K": 190, "600 K": 259, "900 K": 303}, "gap_of_these_bands_eV": 3.67}, "ground_state": {"method": "r²SCAN", "program": "dft", "energy_above_hull_meV_per_atom": 0, "magnetic_order": "none"}, "notes_on_the_results": {"notes": ["The holes are so heavy that they may hop rather than move in bands, which the calculation assumes.", "The bands have a gap of 3.67 eV, against a gap of 3.67 eV without spin–orbit coupling.", "Within 0.3 eV of their top, the valence bands have maxima at a point near k = (0, 1, 0.28) (2 valleys), at a point near k = (0.26, 0.99, 0.5) (2 valleys, 0.05 eV lower), at Γ (one valley, 0.09 eV lower), at a point near k = (0, 0.53, 0.24) (4 valleys, 0.14 eV lower) and further off at other points. Here k is in the reciprocal axes of the conventional cell. Valleys with a barrier of under 15 meV between them count as one.", "The highest power factor is sought among the dopings of 10¹⁷ to 10²¹ per cm³ that give the coefficient the carriers' own sign, and leave the Fermi level within 0.5 eV of the gap. At 300, 600 and 900 K it is still rising at one of those limits."]}, "run_times": {"this_property": ["r²SCAN+SOC single point with band energies, 3 runs (14 atoms, 48 k-points): from 26 s (bands at 42 k-points) to 73 s (bands at 97 k-points) on 16 vCPUs (AMD EPYC), summing to 2.1 min.", "BoltzTraP2, band interpolation and Boltzmann transport (14 atoms, 14 bands, 128 irreducible k-points): 7 s on 4 vCPUs (AMD EPYC).", "BoltzTraP2, band interpolation and search for valleys (14 atoms, 14 bands, 128 irreducible k-points): 3 s on 4 vCPUs (AMD EPYC).", "Together these used 34 vCPU-minutes."]}}